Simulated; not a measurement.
{"series": "O, at the dangling bond that H102 leaves in a stack of HfO₂/SiO₂ on Si(001), and in stacks of the same bonding, by the channel's share of Ge", "what_changes": "the channel's share of Ge", "about": "These values are gathered from the members' own records, and the series may have further members that aren't given here. A pair of members is compared in the methods that have both. The methods disagree on it if two put it in opposite orders, each by more than any stated margin, and it's otherwise too close to tell if one is within that margin. Signs are counted likewise. A percentage is null where the mean size is within the margin. Agreement between methods doesn't show that they're right.", "quantities": [{"quantity": "the binding energy against the free atoms or radicals, in eV, with the Fermi level at mid-gap in the material that each member names", "methods_and_checks": [{"for": ["0%: a dangling bond on Si, backed by two Si and one O, with Si"], "about": "Plane-wave PAW DFT, with waves that fade out about a cutoff of 510 eV and end at 561, the one k-point (¼, ¼, ¼) and 0.01 eV of Gaussian smearing. The meta-GGA r²SCAN and the screened hybrid HSE06 each relaxed all the atoms, at a fixed lattice. The learned potential PET-MAD proposed the forms. Each defect is in its lowest held charge, and a group such as OH is whole unless a note says otherwise. A layer's band edges are calculated apart, in the same functional on a k-mesh, and lined up by the potential at its inner atoms. They are the bulk material's, and lack a thin layer's confinement, though a monolayer's are those of the lone sheet. A crystal's have r²SCAN's shift from spin–orbit coupling, which nothing else has, and a glass's lie in the tails of its bands. Against 10 measured activation energies of H₂'s reaction with dangling bonds and of the H's loss, with zero-point terms, HSE06 was 0.35 eV off on average (16% of their size). That missed our marks, but beat predicting no change between like cases. The others' mean misses were: HISS 0.36 eV (17%), r²SCAN 0.39 eV (18%). At the Si and Ge of a channel, its barriers counted from H₂ in the gas were on average 0.33 eV too low (21%), and its energies to free an H atom 0.48 eV too high (18%). Some of the measured barriers count from H₂ dissolved in the oxide, which could move that first error by 0.1 eV (6%) either way. Those are all in Si, SiGe, SiC or SiO₂, and no other material's, passivant's or step's energy was checked. r²SCAN's anharmonic X–H stretches were on average 2.6% from 12 measured ones, some of them on free surfaces. That failed our check, as it did no better between like cases than predicting no change. Against 10 measured levels of dangling bonds at Si and SiC under SiO₂, HSE06 was 0.58 eV off on average (28% of the gap). That failed our check, as it did no better between like cases than predicting no change. On Si its +1/0 levels were on average 0.31 eV too low (28%), and its 0/−1 levels 0.13 eV too high (12%). On SiC those of a C adatom over a second-layer C, which may not be the measured centre, were 2.01 eV too high (62%). Against 46 measured levels of main-group defects in bulk crystals, placed in the middle of such stacks' channels, HSE06 gave a value for 43, and was 0.13 eV off on average (7% of the gap). That missed our marks, but beat predicting no change between like cases. Against 24 measured levels of transition metals placed likewise, HSE06 was 0.18 eV off on average (13% of the gap). That passed our check. Against 9 measured levels in insulators, which are less surely assigned, HSE06 gave a value for 7, and was 0.54 eV off on average (8% of the insulator's calculated gap), mostly too low. That missed our marks, but beat predicting no change between like cases. Against 36 measured valence offsets at insulators, HSE06 was 0.73 eV off on average (36% of their size), mostly too low. That missed our marks, but beat predicting no change between like cases. HSE06's isotropic hyperfine couplings were a median of 22% from 9 measured ones. That missed our marks, but beat predicting no change between like cases. For HfO₂/SiO₂ on Si(001), the HSE06 barrier for holes from Si into amorphous SiO₂, as a mean over its interfaces, is 0.61 eV (14%) under the median of 4 laboratories' measurements. For HfO₂/SiO₂ on Si(001), the HSE06 barrier for holes from amorphous HfO₂ into amorphous SiO₂, as a mean over its interfaces, is 0.54 eV (53%) under the median of 2 laboratories' measurements. For HfO₂/SiO₂ on Si(001), the HSE06 barrier for electrons from the valence edge of Si into amorphous SiO₂, as a mean over its interfaces, is 0.63 eV (15%) under the median of 2 laboratories' measurements. "}, {"for": ["25%: a dangling bond on Si, backed by one Ge, one O and one Si, with Si₀.₇₅Ge₀.₂₅"], "about": "Plane-wave PAW DFT, with waves that fade out about a cutoff of 510 eV and end at 561, the one k-point (¼, ¼, ¼) and 0.01 eV of Gaussian smearing. The meta-GGA r²SCAN and the screened hybrid HSE06 each relaxed all the atoms, at a fixed lattice. The learned potential PET-MAD proposed the forms. Each defect is in its lowest held charge, and a group such as OH is whole unless a note says otherwise. A layer's band edges are calculated apart, in the same functional on a k-mesh, and lined up by the potential at its inner atoms. They are the bulk material's, and lack a thin layer's confinement, though a monolayer's are those of the lone sheet. A crystal's have r²SCAN's shift from spin–orbit coupling, which nothing else has, and a glass's lie in the tails of its bands. Against 10 measured activation energies of H₂'s reaction with dangling bonds and of the H's loss, with zero-point terms, HSE06 was 0.35 eV off on average (16% of their size). That missed our marks, but beat predicting no change between like cases. The others' mean misses were: HISS 0.36 eV (17%), r²SCAN 0.39 eV (18%). At the Si and Ge of a channel, its barriers counted from H₂ in the gas were on average 0.33 eV too low (21%), and its energies to free an H atom 0.48 eV too high (18%). Some of the measured barriers count from H₂ dissolved in the oxide, which could move that first error by 0.1 eV (6%) either way. Those are all in Si, SiGe, SiC or SiO₂, and no other material's, passivant's or step's energy was checked. r²SCAN's anharmonic X–H stretches were on average 2.6% from 12 measured ones, some of them on free surfaces. That failed our check, as it did no better between like cases than predicting no change. Against 10 measured levels of dangling bonds at Si and SiC under SiO₂, HSE06 was 0.58 eV off on average (28% of the gap). That failed our check, as it did no better between like cases than predicting no change. On Si its +1/0 levels were on average 0.31 eV too low (28%), and its 0/−1 levels 0.13 eV too high (12%). On SiC those of a C adatom over a second-layer C, which may not be the measured centre, were 2.01 eV too high (62%). Against 46 measured levels of main-group defects in bulk crystals, placed in the middle of such stacks' channels, HSE06 gave a value for 43, and was 0.13 eV off on average (7% of the gap). That missed our marks, but beat predicting no change between like cases. Against 24 measured levels of transition metals placed likewise, HSE06 was 0.18 eV off on average (13% of the gap). That passed our check. Against 9 measured levels in insulators, which are less surely assigned, HSE06 gave a value for 7, and was 0.54 eV off on average (8% of the insulator's calculated gap), mostly too low. That missed our marks, but beat predicting no change between like cases. Against 36 measured valence offsets at insulators, HSE06 was 0.73 eV off on average (36% of their size), mostly too low. That missed our marks, but beat predicting no change between like cases. HSE06's isotropic hyperfine couplings were a median of 22% from 9 measured ones. That missed our marks, but beat predicting no change between like cases. For HfO₂/SiO₂ on Si₀.₇₅Ge₀.₂₅(001), the HSE06 barrier for holes from amorphous HfO₂ into amorphous SiO₂, as a mean over its interfaces, is 0.54 eV (53%) under the median of 2 laboratories' measurements. "}, {"for": ["50%: a dangling bond on Si, backed by one Ge, one O and one Si, with Si₀.₅Ge₀.₅"], "about": "Plane-wave PAW DFT, with waves that fade out about a cutoff of 510 eV and end at 561, the one k-point (¼, ¼, ¼) and 0.01 eV of Gaussian smearing. The meta-GGA r²SCAN and the screened hybrid HSE06 each relaxed all the atoms, at a fixed lattice. The learned potential PET-MAD proposed the forms. Each defect is in its lowest held charge, and a group such as OH is whole unless a note says otherwise. A layer's band edges are calculated apart, in the same functional on a k-mesh, and lined up by the potential at its inner atoms. They are the bulk material's, and lack a thin layer's confinement, though a monolayer's are those of the lone sheet. A crystal's have r²SCAN's shift from spin–orbit coupling, which nothing else has, and a glass's lie in the tails of its bands. Against 10 measured activation energies of H₂'s reaction with dangling bonds and of the H's loss, with zero-point terms, HSE06 was 0.35 eV off on average (16% of their size). That missed our marks, but beat predicting no change between like cases. The others' mean misses were: HISS 0.36 eV (17%), r²SCAN 0.39 eV (18%). At the Si and Ge of a channel, its barriers counted from H₂ in the gas were on average 0.33 eV too low (21%), and its energies to free an H atom 0.48 eV too high (18%). Some of the measured barriers count from H₂ dissolved in the oxide, which could move that first error by 0.1 eV (6%) either way. Those are all in Si, SiGe, SiC or SiO₂, and no other material's, passivant's or step's energy was checked. r²SCAN's anharmonic X–H stretches were on average 2.6% from 12 measured ones, some of them on free surfaces. That failed our check, as it did no better between like cases than predicting no change. Against 10 measured levels of dangling bonds at Si and SiC under SiO₂, HSE06 was 0.58 eV off on average (28% of the gap). That failed our check, as it did no better between like cases than predicting no change. On Si its +1/0 levels were on average 0.31 eV too low (28%), and its 0/−1 levels 0.13 eV too high (12%). On SiC those of a C adatom over a second-layer C, which may not be the measured centre, were 2.01 eV too high (62%). Against 46 measured levels of main-group defects in bulk crystals, placed in the middle of such stacks' channels, HSE06 gave a value for 43, and was 0.13 eV off on average (7% of the gap). That missed our marks, but beat predicting no change between like cases. Against 24 measured levels of transition metals placed likewise, HSE06 was 0.18 eV off on average (13% of the gap). That passed our check. Against 9 measured levels in insulators, which are less surely assigned, HSE06 gave a value for 7, and was 0.54 eV off on average (8% of the insulator's calculated gap), mostly too low. That missed our marks, but beat predicting no change between like cases. Against 36 measured valence offsets at insulators, HSE06 was 0.73 eV off on average (36% of their size), mostly too low. That missed our marks, but beat predicting no change between like cases. HSE06's isotropic hyperfine couplings were a median of 22% from 9 measured ones. That missed our marks, but beat predicting no change between like cases. For HfO₂/SiO₂ on Si₀.₅Ge₀.₅(001), the HSE06 barrier for holes from amorphous HfO₂ into amorphous SiO₂, as a mean over its interfaces, is 0.54 eV (53%) under the median of 2 laboratories' measurements. For HfO₂/SiO₂ on Si₀.₅Ge₀.₅(001), the HSE06 barrier for electrons from Si₀.₅Ge₀.₅ into amorphous SiO₂, as a mean over its interfaces, is 0.75 eV (24%) under one laboratory's measurement. "}], "members": [{"member": "0%: a dangling bond on Si, backed by two Si and one O, with Si", "note": "At mid-gap HSE06 has the charge 0 when bare, and +1 with the passivant. The stack was built round an H atom at this site, so a larger passivant may have less room than one that was there as the insulator grew. In HSE06 the passivant isn't only a cap, as it also bonds to other atoms: in charge +1, Si81; in charge −1, Si217. Such a charge's energies aren't those of one bond. With the passivant: In HSE06's charge +1 every held start rebonded, so that the defect left the site at which it was made, or spread into the glass. A level to a charge that stayed includes that rearrangement, which needn't be undone when the carrier returns.", "HSE06": 6.55, "HISS": 6.6, "r²SCAN": 6.74}, {"member": "25%: a dangling bond on Si, backed by one Ge, one O and one Si, with Si₀.₇₅Ge₀.₂₅", "note": "At mid-gap HSE06 has the charge 0 when bare, and −1 with the passivant. The stack was built round an H atom at this site, so a larger passivant may have less room than one that was there as the insulator grew. In HSE06 the passivant isn't only a cap, as it also bonds to other atoms: in charge +1, Ge81; in charge −1, Si217. Such a charge's energies aren't those of one bond. With the passivant: In HSE06's charge +1 every held start rebonded, so that the defect left the site at which it was made, or spread into the glass. A level to a charge that stayed includes that rearrangement, which needn't be undone when the carrier returns.", "HSE06": 6.12, "HISS": 6.0, "r²SCAN": 6.48}, {"member": "50%: a dangling bond on Si, backed by one Ge, one O and one Si, with Si₀.₅Ge₀.₅", "note": "At mid-gap HSE06 has the charge 0 when bare, and −1 with the passivant. The stack was built round an H atom at this site, so a larger passivant may have less room than one that was there as the insulator grew. In HSE06 the passivant isn't only a cap, as it also bonds to other atoms: in charge −1, Si175. Such a charge's energies aren't those of one bond.", "HSE06": 7.44, "HISS": 7.47, "r²SCAN": 7.7}], "agreement": {"margin": 0.05, "all methods": {"on_each_member's_sign": {"agree": 3, "disagree": 0}, "on_each_pair's_order": {"agree": 3, "disagree": 0}}, "HISS against HSE06": {"on_each_member's_sign": {"agree": 3, "disagree": 0}, "on_each_pair's_order": {"agree": 3, "disagree": 0}, "mean_difference": -0.0133, "mean_absolute_difference_as_percent_of_the_mean_size": 1.0, "mean_absolute_difference_in_changes_between_members_as_percent_of_their_mean_size": 12.9}, "r²SCAN against HSE06": {"on_each_member's_sign": {"agree": 3, "disagree": 0}, "on_each_pair's_order": {"agree": 3, "disagree": 0}, "mean_difference": 0.27, "mean_absolute_difference_as_percent_of_the_mean_size": 4.0, "mean_absolute_difference_in_changes_between_members_as_percent_of_their_mean_size": 12.9}}}, {"quantity": "the energy that passivation takes up, in eV, with atoms exchanged with their elements and the Fermi level at mid-gap in the material that each member names", "methods_and_checks": [{"for": ["0%: a dangling bond on Si, backed by two Si and one O, with Si"], "about": "Plane-wave PAW DFT, with waves that fade out about a cutoff of 510 eV and end at 561, the one k-point (¼, ¼, ¼) and 0.01 eV of Gaussian smearing. The meta-GGA r²SCAN and the screened hybrid HSE06 each relaxed all the atoms, at a fixed lattice. The learned potential PET-MAD proposed the forms. Each defect is in its lowest held charge, and a group such as OH is whole unless a note says otherwise. A layer's band edges are calculated apart, in the same functional on a k-mesh, and lined up by the potential at its inner atoms. They are the bulk material's, and lack a thin layer's confinement, though a monolayer's are those of the lone sheet. A crystal's have r²SCAN's shift from spin–orbit coupling, which nothing else has, and a glass's lie in the tails of its bands. Against 10 measured activation energies of H₂'s reaction with dangling bonds and of the H's loss, with zero-point terms, HSE06 was 0.35 eV off on average (16% of their size). That missed our marks, but beat predicting no change between like cases. The others' mean misses were: HISS 0.36 eV (17%), r²SCAN 0.39 eV (18%). At the Si and Ge of a channel, its barriers counted from H₂ in the gas were on average 0.33 eV too low (21%), and its energies to free an H atom 0.48 eV too high (18%). Some of the measured barriers count from H₂ dissolved in the oxide, which could move that first error by 0.1 eV (6%) either way. Those are all in Si, SiGe, SiC or SiO₂, and no other material's, passivant's or step's energy was checked. r²SCAN's anharmonic X–H stretches were on average 2.6% from 12 measured ones, some of them on free surfaces. That failed our check, as it did no better between like cases than predicting no change. Against 10 measured levels of dangling bonds at Si and SiC under SiO₂, HSE06 was 0.58 eV off on average (28% of the gap). That failed our check, as it did no better between like cases than predicting no change. On Si its +1/0 levels were on average 0.31 eV too low (28%), and its 0/−1 levels 0.13 eV too high (12%). On SiC those of a C adatom over a second-layer C, which may not be the measured centre, were 2.01 eV too high (62%). Against 46 measured levels of main-group defects in bulk crystals, placed in the middle of such stacks' channels, HSE06 gave a value for 43, and was 0.13 eV off on average (7% of the gap). That missed our marks, but beat predicting no change between like cases. Against 24 measured levels of transition metals placed likewise, HSE06 was 0.18 eV off on average (13% of the gap). That passed our check. Against 9 measured levels in insulators, which are less surely assigned, HSE06 gave a value for 7, and was 0.54 eV off on average (8% of the insulator's calculated gap), mostly too low. That missed our marks, but beat predicting no change between like cases. Against 36 measured valence offsets at insulators, HSE06 was 0.73 eV off on average (36% of their size), mostly too low. That missed our marks, but beat predicting no change between like cases. HSE06's isotropic hyperfine couplings were a median of 22% from 9 measured ones. That missed our marks, but beat predicting no change between like cases. For HfO₂/SiO₂ on Si(001), the HSE06 barrier for holes from Si into amorphous SiO₂, as a mean over its interfaces, is 0.61 eV (14%) under the median of 4 laboratories' measurements. For HfO₂/SiO₂ on Si(001), the HSE06 barrier for holes from amorphous HfO₂ into amorphous SiO₂, as a mean over its interfaces, is 0.54 eV (53%) under the median of 2 laboratories' measurements. For HfO₂/SiO₂ on Si(001), the HSE06 barrier for electrons from the valence edge of Si into amorphous SiO₂, as a mean over its interfaces, is 0.63 eV (15%) under the median of 2 laboratories' measurements. "}, {"for": ["25%: a dangling bond on Si, backed by one Ge, one O and one Si, with Si₀.₇₅Ge₀.₂₅"], "about": "Plane-wave PAW DFT, with waves that fade out about a cutoff of 510 eV and end at 561, the one k-point (¼, ¼, ¼) and 0.01 eV of Gaussian smearing. The meta-GGA r²SCAN and the screened hybrid HSE06 each relaxed all the atoms, at a fixed lattice. The learned potential PET-MAD proposed the forms. Each defect is in its lowest held charge, and a group such as OH is whole unless a note says otherwise. A layer's band edges are calculated apart, in the same functional on a k-mesh, and lined up by the potential at its inner atoms. They are the bulk material's, and lack a thin layer's confinement, though a monolayer's are those of the lone sheet. A crystal's have r²SCAN's shift from spin–orbit coupling, which nothing else has, and a glass's lie in the tails of its bands. Against 10 measured activation energies of H₂'s reaction with dangling bonds and of the H's loss, with zero-point terms, HSE06 was 0.35 eV off on average (16% of their size). That missed our marks, but beat predicting no change between like cases. The others' mean misses were: HISS 0.36 eV (17%), r²SCAN 0.39 eV (18%). At the Si and Ge of a channel, its barriers counted from H₂ in the gas were on average 0.33 eV too low (21%), and its energies to free an H atom 0.48 eV too high (18%). Some of the measured barriers count from H₂ dissolved in the oxide, which could move that first error by 0.1 eV (6%) either way. Those are all in Si, SiGe, SiC or SiO₂, and no other material's, passivant's or step's energy was checked. r²SCAN's anharmonic X–H stretches were on average 2.6% from 12 measured ones, some of them on free surfaces. That failed our check, as it did no better between like cases than predicting no change. Against 10 measured levels of dangling bonds at Si and SiC under SiO₂, HSE06 was 0.58 eV off on average (28% of the gap). That failed our check, as it did no better between like cases than predicting no change. On Si its +1/0 levels were on average 0.31 eV too low (28%), and its 0/−1 levels 0.13 eV too high (12%). On SiC those of a C adatom over a second-layer C, which may not be the measured centre, were 2.01 eV too high (62%). Against 46 measured levels of main-group defects in bulk crystals, placed in the middle of such stacks' channels, HSE06 gave a value for 43, and was 0.13 eV off on average (7% of the gap). That missed our marks, but beat predicting no change between like cases. Against 24 measured levels of transition metals placed likewise, HSE06 was 0.18 eV off on average (13% of the gap). That passed our check. Against 9 measured levels in insulators, which are less surely assigned, HSE06 gave a value for 7, and was 0.54 eV off on average (8% of the insulator's calculated gap), mostly too low. That missed our marks, but beat predicting no change between like cases. Against 36 measured valence offsets at insulators, HSE06 was 0.73 eV off on average (36% of their size), mostly too low. That missed our marks, but beat predicting no change between like cases. HSE06's isotropic hyperfine couplings were a median of 22% from 9 measured ones. That missed our marks, but beat predicting no change between like cases. For HfO₂/SiO₂ on Si₀.₇₅Ge₀.₂₅(001), the HSE06 barrier for holes from amorphous HfO₂ into amorphous SiO₂, as a mean over its interfaces, is 0.54 eV (53%) under the median of 2 laboratories' measurements. "}, {"for": ["50%: a dangling bond on Si, backed by one Ge, one O and one Si, with Si₀.₅Ge₀.₅"], "about": "Plane-wave PAW DFT, with waves that fade out about a cutoff of 510 eV and end at 561, the one k-point (¼, ¼, ¼) and 0.01 eV of Gaussian smearing. The meta-GGA r²SCAN and the screened hybrid HSE06 each relaxed all the atoms, at a fixed lattice. The learned potential PET-MAD proposed the forms. Each defect is in its lowest held charge, and a group such as OH is whole unless a note says otherwise. A layer's band edges are calculated apart, in the same functional on a k-mesh, and lined up by the potential at its inner atoms. They are the bulk material's, and lack a thin layer's confinement, though a monolayer's are those of the lone sheet. A crystal's have r²SCAN's shift from spin–orbit coupling, which nothing else has, and a glass's lie in the tails of its bands. Against 10 measured activation energies of H₂'s reaction with dangling bonds and of the H's loss, with zero-point terms, HSE06 was 0.35 eV off on average (16% of their size). That missed our marks, but beat predicting no change between like cases. The others' mean misses were: HISS 0.36 eV (17%), r²SCAN 0.39 eV (18%). At the Si and Ge of a channel, its barriers counted from H₂ in the gas were on average 0.33 eV too low (21%), and its energies to free an H atom 0.48 eV too high (18%). Some of the measured barriers count from H₂ dissolved in the oxide, which could move that first error by 0.1 eV (6%) either way. Those are all in Si, SiGe, SiC or SiO₂, and no other material's, passivant's or step's energy was checked. r²SCAN's anharmonic X–H stretches were on average 2.6% from 12 measured ones, some of them on free surfaces. That failed our check, as it did no better between like cases than predicting no change. Against 10 measured levels of dangling bonds at Si and SiC under SiO₂, HSE06 was 0.58 eV off on average (28% of the gap). That failed our check, as it did no better between like cases than predicting no change. On Si its +1/0 levels were on average 0.31 eV too low (28%), and its 0/−1 levels 0.13 eV too high (12%). On SiC those of a C adatom over a second-layer C, which may not be the measured centre, were 2.01 eV too high (62%). Against 46 measured levels of main-group defects in bulk crystals, placed in the middle of such stacks' channels, HSE06 gave a value for 43, and was 0.13 eV off on average (7% of the gap). That missed our marks, but beat predicting no change between like cases. Against 24 measured levels of transition metals placed likewise, HSE06 was 0.18 eV off on average (13% of the gap). That passed our check. Against 9 measured levels in insulators, which are less surely assigned, HSE06 gave a value for 7, and was 0.54 eV off on average (8% of the insulator's calculated gap), mostly too low. That missed our marks, but beat predicting no change between like cases. Against 36 measured valence offsets at insulators, HSE06 was 0.73 eV off on average (36% of their size), mostly too low. That missed our marks, but beat predicting no change between like cases. HSE06's isotropic hyperfine couplings were a median of 22% from 9 measured ones. That missed our marks, but beat predicting no change between like cases. For HfO₂/SiO₂ on Si₀.₅Ge₀.₅(001), the HSE06 barrier for holes from amorphous HfO₂ into amorphous SiO₂, as a mean over its interfaces, is 0.54 eV (53%) under the median of 2 laboratories' measurements. For HfO₂/SiO₂ on Si₀.₅Ge₀.₅(001), the HSE06 barrier for electrons from Si₀.₅Ge₀.₅ into amorphous SiO₂, as a mean over its interfaces, is 0.75 eV (24%) under one laboratory's measurement. "}], "members": [{"member": "0%: a dangling bond on Si, backed by two Si and one O, with Si", "note": "At mid-gap HSE06 has the charge 0 when bare, and +1 with the passivant. The stack was built round an H atom at this site, so a larger passivant may have less room than one that was there as the insulator grew. In HSE06 the passivant isn't only a cap, as it also bonds to other atoms: in charge +1, Si81; in charge −1, Si217. Such a charge's energies aren't those of one bond. With the passivant: In HSE06's charge +1 every held start rebonded, so that the defect left the site at which it was made, or spread into the glass. A level to a charge that stayed includes that rearrangement, which needn't be undone when the carrier returns.", "HSE06": -3.83, "HISS": -4.06, "r²SCAN": -3.91}, {"member": "25%: a dangling bond on Si, backed by one Ge, one O and one Si, with Si₀.₇₅Ge₀.₂₅", "note": "At mid-gap HSE06 has the charge 0 when bare, and −1 with the passivant. The stack was built round an H atom at this site, so a larger passivant may have less room than one that was there as the insulator grew. In HSE06 the passivant isn't only a cap, as it also bonds to other atoms: in charge +1, Ge81; in charge −1, Si217. Such a charge's energies aren't those of one bond. With the passivant: In HSE06's charge +1 every held start rebonded, so that the defect left the site at which it was made, or spread into the glass. A level to a charge that stayed includes that rearrangement, which needn't be undone when the carrier returns.", "HSE06": -3.4, "HISS": -3.47, "r²SCAN": -3.65}, {"member": "50%: a dangling bond on Si, backed by one Ge, one O and one Si, with Si₀.₅Ge₀.₅", "note": "At mid-gap HSE06 has the charge 0 when bare, and −1 with the passivant. The stack was built round an H atom at this site, so a larger passivant may have less room than one that was there as the insulator grew. In HSE06 the passivant isn't only a cap, as it also bonds to other atoms: in charge −1, Si175. Such a charge's energies aren't those of one bond.", "HSE06": -4.72, "HISS": -4.94, "r²SCAN": -4.87}], "agreement": {"margin": 0.05, "all methods": {"on_each_member's_sign": {"agree": 3, "disagree": 0}, "on_each_pair's_order": {"agree": 3, "disagree": 0}}, "HISS against HSE06": {"on_each_member's_sign": {"agree": 3, "disagree": 0}, "on_each_pair's_order": {"agree": 3, "disagree": 0}, "mean_difference": -0.173, "mean_absolute_difference_as_percent_of_the_mean_size": 4.4, "mean_absolute_difference_in_changes_between_members_as_percent_of_their_mean_size": 12.1}, "r²SCAN against HSE06": {"on_each_member's_sign": {"agree": 3, "disagree": 0}, "on_each_pair's_order": {"agree": 3, "disagree": 0}, "mean_difference": -0.16, "mean_absolute_difference_as_percent_of_the_mean_size": 4.0, "mean_absolute_difference_in_changes_between_members_as_percent_of_their_mean_size": 12.9}}}, {"quantity": "the level +1/0 with the passivant, in eV over the valence edge of the material that each member names", "methods_and_checks": [{"for": ["0%: a dangling bond on Si, backed by two Si and one O, with Si"], "about": "Plane-wave PAW DFT, with waves that fade out about a cutoff of 510 eV and end at 561, the one k-point (¼, ¼, ¼) and 0.01 eV of Gaussian smearing. The meta-GGA r²SCAN and the screened hybrid HSE06 each relaxed all the atoms, at a fixed lattice. The learned potential PET-MAD proposed the forms. Each defect is in its lowest held charge, and a group such as OH is whole unless a note says otherwise. A layer's band edges are calculated apart, in the same functional on a k-mesh, and lined up by the potential at its inner atoms. They are the bulk material's, and lack a thin layer's confinement, though a monolayer's are those of the lone sheet. A crystal's have r²SCAN's shift from spin–orbit coupling, which nothing else has, and a glass's lie in the tails of its bands. Against 10 measured activation energies of H₂'s reaction with dangling bonds and of the H's loss, with zero-point terms, HSE06 was 0.35 eV off on average (16% of their size). That missed our marks, but beat predicting no change between like cases. The others' mean misses were: HISS 0.36 eV (17%), r²SCAN 0.39 eV (18%). At the Si and Ge of a channel, its barriers counted from H₂ in the gas were on average 0.33 eV too low (21%), and its energies to free an H atom 0.48 eV too high (18%). Some of the measured barriers count from H₂ dissolved in the oxide, which could move that first error by 0.1 eV (6%) either way. Those are all in Si, SiGe, SiC or SiO₂, and no other material's, passivant's or step's energy was checked. r²SCAN's anharmonic X–H stretches were on average 2.6% from 12 measured ones, some of them on free surfaces. That failed our check, as it did no better between like cases than predicting no change. Against 10 measured levels of dangling bonds at Si and SiC under SiO₂, HSE06 was 0.58 eV off on average (28% of the gap). That failed our check, as it did no better between like cases than predicting no change. On Si its +1/0 levels were on average 0.31 eV too low (28%), and its 0/−1 levels 0.13 eV too high (12%). On SiC those of a C adatom over a second-layer C, which may not be the measured centre, were 2.01 eV too high (62%). Against 46 measured levels of main-group defects in bulk crystals, placed in the middle of such stacks' channels, HSE06 gave a value for 43, and was 0.13 eV off on average (7% of the gap). That missed our marks, but beat predicting no change between like cases. Against 24 measured levels of transition metals placed likewise, HSE06 was 0.18 eV off on average (13% of the gap). That passed our check. Against 9 measured levels in insulators, which are less surely assigned, HSE06 gave a value for 7, and was 0.54 eV off on average (8% of the insulator's calculated gap), mostly too low. That missed our marks, but beat predicting no change between like cases. Against 36 measured valence offsets at insulators, HSE06 was 0.73 eV off on average (36% of their size), mostly too low. That missed our marks, but beat predicting no change between like cases. HSE06's isotropic hyperfine couplings were a median of 22% from 9 measured ones. That missed our marks, but beat predicting no change between like cases. For HfO₂/SiO₂ on Si(001), the HSE06 barrier for holes from Si into amorphous SiO₂, as a mean over its interfaces, is 0.61 eV (14%) under the median of 4 laboratories' measurements. For HfO₂/SiO₂ on Si(001), the HSE06 barrier for holes from amorphous HfO₂ into amorphous SiO₂, as a mean over its interfaces, is 0.54 eV (53%) under the median of 2 laboratories' measurements. For HfO₂/SiO₂ on Si(001), the HSE06 barrier for electrons from the valence edge of Si into amorphous SiO₂, as a mean over its interfaces, is 0.63 eV (15%) under the median of 2 laboratories' measurements. "}, {"for": ["25%: a dangling bond on Si, backed by one Ge, one O and one Si, with Si₀.₇₅Ge₀.₂₅"], "about": "Plane-wave PAW DFT, with waves that fade out about a cutoff of 510 eV and end at 561, the one k-point (¼, ¼, ¼) and 0.01 eV of Gaussian smearing. The meta-GGA r²SCAN and the screened hybrid HSE06 each relaxed all the atoms, at a fixed lattice. The learned potential PET-MAD proposed the forms. Each defect is in its lowest held charge, and a group such as OH is whole unless a note says otherwise. A layer's band edges are calculated apart, in the same functional on a k-mesh, and lined up by the potential at its inner atoms. They are the bulk material's, and lack a thin layer's confinement, though a monolayer's are those of the lone sheet. A crystal's have r²SCAN's shift from spin–orbit coupling, which nothing else has, and a glass's lie in the tails of its bands. Against 10 measured activation energies of H₂'s reaction with dangling bonds and of the H's loss, with zero-point terms, HSE06 was 0.35 eV off on average (16% of their size). That missed our marks, but beat predicting no change between like cases. The others' mean misses were: HISS 0.36 eV (17%), r²SCAN 0.39 eV (18%). At the Si and Ge of a channel, its barriers counted from H₂ in the gas were on average 0.33 eV too low (21%), and its energies to free an H atom 0.48 eV too high (18%). Some of the measured barriers count from H₂ dissolved in the oxide, which could move that first error by 0.1 eV (6%) either way. Those are all in Si, SiGe, SiC or SiO₂, and no other material's, passivant's or step's energy was checked. r²SCAN's anharmonic X–H stretches were on average 2.6% from 12 measured ones, some of them on free surfaces. That failed our check, as it did no better between like cases than predicting no change. Against 10 measured levels of dangling bonds at Si and SiC under SiO₂, HSE06 was 0.58 eV off on average (28% of the gap). That failed our check, as it did no better between like cases than predicting no change. On Si its +1/0 levels were on average 0.31 eV too low (28%), and its 0/−1 levels 0.13 eV too high (12%). On SiC those of a C adatom over a second-layer C, which may not be the measured centre, were 2.01 eV too high (62%). Against 46 measured levels of main-group defects in bulk crystals, placed in the middle of such stacks' channels, HSE06 gave a value for 43, and was 0.13 eV off on average (7% of the gap). That missed our marks, but beat predicting no change between like cases. Against 24 measured levels of transition metals placed likewise, HSE06 was 0.18 eV off on average (13% of the gap). That passed our check. Against 9 measured levels in insulators, which are less surely assigned, HSE06 gave a value for 7, and was 0.54 eV off on average (8% of the insulator's calculated gap), mostly too low. That missed our marks, but beat predicting no change between like cases. Against 36 measured valence offsets at insulators, HSE06 was 0.73 eV off on average (36% of their size), mostly too low. That missed our marks, but beat predicting no change between like cases. HSE06's isotropic hyperfine couplings were a median of 22% from 9 measured ones. That missed our marks, but beat predicting no change between like cases. For HfO₂/SiO₂ on Si₀.₇₅Ge₀.₂₅(001), the HSE06 barrier for holes from amorphous HfO₂ into amorphous SiO₂, as a mean over its interfaces, is 0.54 eV (53%) under the median of 2 laboratories' measurements. "}], "members": [{"member": "0%: a dangling bond on Si, backed by two Si and one O, with Si", "note": "In HSE06 these two charges are never the lowest together. The stack was built round an H atom at this site, so a larger passivant may have less room than one that was there as the insulator grew. In HSE06 the passivant isn't only a cap, as it also bonds to other atoms: in charge +1, Si81; in charge −1, Si217. Such a charge's energies aren't those of one bond. With the passivant: In HSE06's charge +1 every held start rebonded, so that the defect left the site at which it was made, or spread into the glass. A level to a charge that stayed includes that rearrangement, which needn't be undone when the carrier returns.", "HSE06": 1.92, "HISS": 2.29, "TASK": 1.4, "r²SCAN": 1.41}, {"member": "25%: a dangling bond on Si, backed by one Ge, one O and one Si, with Si₀.₇₅Ge₀.₂₅", "note": "In HSE06 these two charges are never the lowest together. The stack was built round an H atom at this site, so a larger passivant may have less room than one that was there as the insulator grew. In HSE06 the passivant isn't only a cap, as it also bonds to other atoms: in charge +1, Ge81; in charge −1, Si217. Such a charge's energies aren't those of one bond. With the passivant: In HSE06's charge +1 every held start rebonded, so that the defect left the site at which it was made, or spread into the glass. A level to a charge that stayed includes that rearrangement, which needn't be undone when the carrier returns.", "HSE06": 1.06, "HISS": 1.33, "TASK": 0.47, "r²SCAN": 0.54}], "agreement": {"margin": 0.05, "HISS against HSE06": {"on_each_member's_sign": {"agree": 2, "disagree": 0}, "on_each_pair's_order": {"agree": 1, "disagree": 0}, "mean_difference": 0.32, "mean_absolute_difference_as_percent_of_the_mean_size": 21.5, "mean_absolute_difference_in_changes_between_members_as_percent_of_their_mean_size": 11.6}, "TASK against HSE06": {"on_each_member's_sign": {"agree": 2, "disagree": 0}, "on_each_pair's_order": {"agree": 1, "disagree": 0}, "mean_difference": -0.555, "mean_absolute_difference_as_percent_of_the_mean_size": 37.2, "mean_absolute_difference_in_changes_between_members_as_percent_of_their_mean_size": 8.1}, "r²SCAN against HSE06": {"on_each_member's_sign": {"agree": 2, "disagree": 0}, "on_each_pair's_order": {"agree": 1, "disagree": 0}, "mean_difference": -0.515, "mean_absolute_difference_as_percent_of_the_mean_size": 34.6, "mean_absolute_difference_in_changes_between_members_as_percent_of_their_mean_size": 1.2}}}, {"quantity": "the level +1/−1 with the passivant, in eV over the valence edge of the material that each member names", "methods_and_checks": [{"for": ["0%: a dangling bond on Si, backed by two Si and one O, with Si"], "about": "Plane-wave PAW DFT, with waves that fade out about a cutoff of 510 eV and end at 561, the one k-point (¼, ¼, ¼) and 0.01 eV of Gaussian smearing. The meta-GGA r²SCAN and the screened hybrid HSE06 each relaxed all the atoms, at a fixed lattice. The learned potential PET-MAD proposed the forms. Each defect is in its lowest held charge, and a group such as OH is whole unless a note says otherwise. A layer's band edges are calculated apart, in the same functional on a k-mesh, and lined up by the potential at its inner atoms. They are the bulk material's, and lack a thin layer's confinement, though a monolayer's are those of the lone sheet. A crystal's have r²SCAN's shift from spin–orbit coupling, which nothing else has, and a glass's lie in the tails of its bands. Against 10 measured activation energies of H₂'s reaction with dangling bonds and of the H's loss, with zero-point terms, HSE06 was 0.35 eV off on average (16% of their size). That missed our marks, but beat predicting no change between like cases. The others' mean misses were: HISS 0.36 eV (17%), r²SCAN 0.39 eV (18%). At the Si and Ge of a channel, its barriers counted from H₂ in the gas were on average 0.33 eV too low (21%), and its energies to free an H atom 0.48 eV too high (18%). Some of the measured barriers count from H₂ dissolved in the oxide, which could move that first error by 0.1 eV (6%) either way. Those are all in Si, SiGe, SiC or SiO₂, and no other material's, passivant's or step's energy was checked. r²SCAN's anharmonic X–H stretches were on average 2.6% from 12 measured ones, some of them on free surfaces. That failed our check, as it did no better between like cases than predicting no change. Against 10 measured levels of dangling bonds at Si and SiC under SiO₂, HSE06 was 0.58 eV off on average (28% of the gap). That failed our check, as it did no better between like cases than predicting no change. On Si its +1/0 levels were on average 0.31 eV too low (28%), and its 0/−1 levels 0.13 eV too high (12%). On SiC those of a C adatom over a second-layer C, which may not be the measured centre, were 2.01 eV too high (62%). Against 46 measured levels of main-group defects in bulk crystals, placed in the middle of such stacks' channels, HSE06 gave a value for 43, and was 0.13 eV off on average (7% of the gap). That missed our marks, but beat predicting no change between like cases. Against 24 measured levels of transition metals placed likewise, HSE06 was 0.18 eV off on average (13% of the gap). That passed our check. Against 9 measured levels in insulators, which are less surely assigned, HSE06 gave a value for 7, and was 0.54 eV off on average (8% of the insulator's calculated gap), mostly too low. That missed our marks, but beat predicting no change between like cases. Against 36 measured valence offsets at insulators, HSE06 was 0.73 eV off on average (36% of their size), mostly too low. That missed our marks, but beat predicting no change between like cases. HSE06's isotropic hyperfine couplings were a median of 22% from 9 measured ones. That missed our marks, but beat predicting no change between like cases. For HfO₂/SiO₂ on Si(001), the HSE06 barrier for holes from Si into amorphous SiO₂, as a mean over its interfaces, is 0.61 eV (14%) under the median of 4 laboratories' measurements. For HfO₂/SiO₂ on Si(001), the HSE06 barrier for holes from amorphous HfO₂ into amorphous SiO₂, as a mean over its interfaces, is 0.54 eV (53%) under the median of 2 laboratories' measurements. For HfO₂/SiO₂ on Si(001), the HSE06 barrier for electrons from the valence edge of Si into amorphous SiO₂, as a mean over its interfaces, is 0.63 eV (15%) under the median of 2 laboratories' measurements. "}, {"for": ["25%: a dangling bond on Si, backed by one Ge, one O and one Si, with Si₀.₇₅Ge₀.₂₅"], "about": "Plane-wave PAW DFT, with waves that fade out about a cutoff of 510 eV and end at 561, the one k-point (¼, ¼, ¼) and 0.01 eV of Gaussian smearing. The meta-GGA r²SCAN and the screened hybrid HSE06 each relaxed all the atoms, at a fixed lattice. The learned potential PET-MAD proposed the forms. Each defect is in its lowest held charge, and a group such as OH is whole unless a note says otherwise. A layer's band edges are calculated apart, in the same functional on a k-mesh, and lined up by the potential at its inner atoms. They are the bulk material's, and lack a thin layer's confinement, though a monolayer's are those of the lone sheet. A crystal's have r²SCAN's shift from spin–orbit coupling, which nothing else has, and a glass's lie in the tails of its bands. Against 10 measured activation energies of H₂'s reaction with dangling bonds and of the H's loss, with zero-point terms, HSE06 was 0.35 eV off on average (16% of their size). That missed our marks, but beat predicting no change between like cases. The others' mean misses were: HISS 0.36 eV (17%), r²SCAN 0.39 eV (18%). At the Si and Ge of a channel, its barriers counted from H₂ in the gas were on average 0.33 eV too low (21%), and its energies to free an H atom 0.48 eV too high (18%). Some of the measured barriers count from H₂ dissolved in the oxide, which could move that first error by 0.1 eV (6%) either way. Those are all in Si, SiGe, SiC or SiO₂, and no other material's, passivant's or step's energy was checked. r²SCAN's anharmonic X–H stretches were on average 2.6% from 12 measured ones, some of them on free surfaces. That failed our check, as it did no better between like cases than predicting no change. Against 10 measured levels of dangling bonds at Si and SiC under SiO₂, HSE06 was 0.58 eV off on average (28% of the gap). That failed our check, as it did no better between like cases than predicting no change. On Si its +1/0 levels were on average 0.31 eV too low (28%), and its 0/−1 levels 0.13 eV too high (12%). On SiC those of a C adatom over a second-layer C, which may not be the measured centre, were 2.01 eV too high (62%). Against 46 measured levels of main-group defects in bulk crystals, placed in the middle of such stacks' channels, HSE06 gave a value for 43, and was 0.13 eV off on average (7% of the gap). That missed our marks, but beat predicting no change between like cases. Against 24 measured levels of transition metals placed likewise, HSE06 was 0.18 eV off on average (13% of the gap). That passed our check. Against 9 measured levels in insulators, which are less surely assigned, HSE06 gave a value for 7, and was 0.54 eV off on average (8% of the insulator's calculated gap), mostly too low. That missed our marks, but beat predicting no change between like cases. Against 36 measured valence offsets at insulators, HSE06 was 0.73 eV off on average (36% of their size), mostly too low. That missed our marks, but beat predicting no change between like cases. HSE06's isotropic hyperfine couplings were a median of 22% from 9 measured ones. That missed our marks, but beat predicting no change between like cases. For HfO₂/SiO₂ on Si₀.₇₅Ge₀.₂₅(001), the HSE06 barrier for holes from amorphous HfO₂ into amorphous SiO₂, as a mean over its interfaces, is 0.54 eV (53%) under the median of 2 laboratories' measurements. "}], "members": [{"member": "0%: a dangling bond on Si, backed by two Si and one O, with Si", "note": "The stack was built round an H atom at this site, so a larger passivant may have less room than one that was there as the insulator grew. In HSE06 the passivant isn't only a cap, as it also bonds to other atoms: in charge +1, Si81; in charge −1, Si217. Such a charge's energies aren't those of one bond. With the passivant: In HSE06's charge +1 every held start rebonded, so that the defect left the site at which it was made, or spread into the glass. A level to a charge that stayed includes that rearrangement, which needn't be undone when the carrier returns.", "HSE06": 0.89, "HISS": 1.11, "TASK": 0.63, "r²SCAN": 0.61}, {"member": "25%: a dangling bond on Si, backed by one Ge, one O and one Si, with Si₀.₇₅Ge₀.₂₅", "note": "The stack was built round an H atom at this site, so a larger passivant may have less room than one that was there as the insulator grew. In HSE06 the passivant isn't only a cap, as it also bonds to other atoms: in charge +1, Ge81; in charge −1, Si217. Such a charge's energies aren't those of one bond. With the passivant: In HSE06's charge +1 every held start rebonded, so that the defect left the site at which it was made, or spread into the glass. A level to a charge that stayed includes that rearrangement, which needn't be undone when the carrier returns.", "HSE06": 0.35, "HISS": 0.52, "TASK": 0.07, "r²SCAN": 0.09}], "agreement": {"margin": 0.05, "HISS against HSE06": {"on_each_member's_sign": {"agree": 2, "disagree": 0}, "on_each_pair's_order": {"agree": 1, "disagree": 0}, "mean_difference": 0.195, "mean_absolute_difference_as_percent_of_the_mean_size": 31.5, "mean_absolute_difference_in_changes_between_members_as_percent_of_their_mean_size": 9.3}, "TASK against HSE06": {"on_each_member's_sign": {"agree": 2, "disagree": 0}, "on_each_pair's_order": {"agree": 1, "disagree": 0}, "mean_difference": -0.27, "mean_absolute_difference_as_percent_of_the_mean_size": 43.5, "mean_absolute_difference_in_changes_between_members_as_percent_of_their_mean_size": 3.7}, "r²SCAN against HSE06": {"on_each_member's_sign": {"agree": 2, "disagree": 0}, "on_each_pair's_order": {"agree": 1, "disagree": 0}, "mean_difference": -0.27, "mean_absolute_difference_as_percent_of_the_mean_size": 43.5, "mean_absolute_difference_in_changes_between_members_as_percent_of_their_mean_size": 3.7}}}, {"quantity": "the level 0/−1 with the passivant, in eV over the valence edge of the material that each member names", "methods_and_checks": [{"for": ["0%: a dangling bond on Si, backed by two Si and one O, with Si"], "about": "Plane-wave PAW DFT, with waves that fade out about a cutoff of 510 eV and end at 561, the one k-point (¼, ¼, ¼) and 0.01 eV of Gaussian smearing. The meta-GGA r²SCAN and the screened hybrid HSE06 each relaxed all the atoms, at a fixed lattice. The learned potential PET-MAD proposed the forms. Each defect is in its lowest held charge, and a group such as OH is whole unless a note says otherwise. A layer's band edges are calculated apart, in the same functional on a k-mesh, and lined up by the potential at its inner atoms. They are the bulk material's, and lack a thin layer's confinement, though a monolayer's are those of the lone sheet. A crystal's have r²SCAN's shift from spin–orbit coupling, which nothing else has, and a glass's lie in the tails of its bands. Against 10 measured activation energies of H₂'s reaction with dangling bonds and of the H's loss, with zero-point terms, HSE06 was 0.35 eV off on average (16% of their size). That missed our marks, but beat predicting no change between like cases. The others' mean misses were: HISS 0.36 eV (17%), r²SCAN 0.39 eV (18%). At the Si and Ge of a channel, its barriers counted from H₂ in the gas were on average 0.33 eV too low (21%), and its energies to free an H atom 0.48 eV too high (18%). Some of the measured barriers count from H₂ dissolved in the oxide, which could move that first error by 0.1 eV (6%) either way. Those are all in Si, SiGe, SiC or SiO₂, and no other material's, passivant's or step's energy was checked. r²SCAN's anharmonic X–H stretches were on average 2.6% from 12 measured ones, some of them on free surfaces. That failed our check, as it did no better between like cases than predicting no change. Against 10 measured levels of dangling bonds at Si and SiC under SiO₂, HSE06 was 0.58 eV off on average (28% of the gap). That failed our check, as it did no better between like cases than predicting no change. On Si its +1/0 levels were on average 0.31 eV too low (28%), and its 0/−1 levels 0.13 eV too high (12%). On SiC those of a C adatom over a second-layer C, which may not be the measured centre, were 2.01 eV too high (62%). Against 46 measured levels of main-group defects in bulk crystals, placed in the middle of such stacks' channels, HSE06 gave a value for 43, and was 0.13 eV off on average (7% of the gap). That missed our marks, but beat predicting no change between like cases. Against 24 measured levels of transition metals placed likewise, HSE06 was 0.18 eV off on average (13% of the gap). That passed our check. Against 9 measured levels in insulators, which are less surely assigned, HSE06 gave a value for 7, and was 0.54 eV off on average (8% of the insulator's calculated gap), mostly too low. That missed our marks, but beat predicting no change between like cases. Against 36 measured valence offsets at insulators, HSE06 was 0.73 eV off on average (36% of their size), mostly too low. That missed our marks, but beat predicting no change between like cases. HSE06's isotropic hyperfine couplings were a median of 22% from 9 measured ones. That missed our marks, but beat predicting no change between like cases. For HfO₂/SiO₂ on Si(001), the HSE06 barrier for holes from Si into amorphous SiO₂, as a mean over its interfaces, is 0.61 eV (14%) under the median of 4 laboratories' measurements. For HfO₂/SiO₂ on Si(001), the HSE06 barrier for holes from amorphous HfO₂ into amorphous SiO₂, as a mean over its interfaces, is 0.54 eV (53%) under the median of 2 laboratories' measurements. For HfO₂/SiO₂ on Si(001), the HSE06 barrier for electrons from the valence edge of Si into amorphous SiO₂, as a mean over its interfaces, is 0.63 eV (15%) under the median of 2 laboratories' measurements. "}, {"for": ["25%: a dangling bond on Si, backed by one Ge, one O and one Si, with Si₀.₇₅Ge₀.₂₅"], "about": "Plane-wave PAW DFT, with waves that fade out about a cutoff of 510 eV and end at 561, the one k-point (¼, ¼, ¼) and 0.01 eV of Gaussian smearing. The meta-GGA r²SCAN and the screened hybrid HSE06 each relaxed all the atoms, at a fixed lattice. The learned potential PET-MAD proposed the forms. Each defect is in its lowest held charge, and a group such as OH is whole unless a note says otherwise. A layer's band edges are calculated apart, in the same functional on a k-mesh, and lined up by the potential at its inner atoms. They are the bulk material's, and lack a thin layer's confinement, though a monolayer's are those of the lone sheet. A crystal's have r²SCAN's shift from spin–orbit coupling, which nothing else has, and a glass's lie in the tails of its bands. Against 10 measured activation energies of H₂'s reaction with dangling bonds and of the H's loss, with zero-point terms, HSE06 was 0.35 eV off on average (16% of their size). That missed our marks, but beat predicting no change between like cases. The others' mean misses were: HISS 0.36 eV (17%), r²SCAN 0.39 eV (18%). At the Si and Ge of a channel, its barriers counted from H₂ in the gas were on average 0.33 eV too low (21%), and its energies to free an H atom 0.48 eV too high (18%). Some of the measured barriers count from H₂ dissolved in the oxide, which could move that first error by 0.1 eV (6%) either way. Those are all in Si, SiGe, SiC or SiO₂, and no other material's, passivant's or step's energy was checked. r²SCAN's anharmonic X–H stretches were on average 2.6% from 12 measured ones, some of them on free surfaces. That failed our check, as it did no better between like cases than predicting no change. Against 10 measured levels of dangling bonds at Si and SiC under SiO₂, HSE06 was 0.58 eV off on average (28% of the gap). That failed our check, as it did no better between like cases than predicting no change. On Si its +1/0 levels were on average 0.31 eV too low (28%), and its 0/−1 levels 0.13 eV too high (12%). On SiC those of a C adatom over a second-layer C, which may not be the measured centre, were 2.01 eV too high (62%). Against 46 measured levels of main-group defects in bulk crystals, placed in the middle of such stacks' channels, HSE06 gave a value for 43, and was 0.13 eV off on average (7% of the gap). That missed our marks, but beat predicting no change between like cases. Against 24 measured levels of transition metals placed likewise, HSE06 was 0.18 eV off on average (13% of the gap). That passed our check. Against 9 measured levels in insulators, which are less surely assigned, HSE06 gave a value for 7, and was 0.54 eV off on average (8% of the insulator's calculated gap), mostly too low. That missed our marks, but beat predicting no change between like cases. Against 36 measured valence offsets at insulators, HSE06 was 0.73 eV off on average (36% of their size), mostly too low. That missed our marks, but beat predicting no change between like cases. HSE06's isotropic hyperfine couplings were a median of 22% from 9 measured ones. That missed our marks, but beat predicting no change between like cases. For HfO₂/SiO₂ on Si₀.₇₅Ge₀.₂₅(001), the HSE06 barrier for holes from amorphous HfO₂ into amorphous SiO₂, as a mean over its interfaces, is 0.54 eV (53%) under the median of 2 laboratories' measurements. "}], "members": [{"member": "0%: a dangling bond on Si, backed by two Si and one O, with Si", "note": "In HSE06 these two charges are never the lowest together. The stack was built round an H atom at this site, so a larger passivant may have less room than one that was there as the insulator grew. In HSE06 the passivant isn't only a cap, as it also bonds to other atoms: in charge +1, Si81; in charge −1, Si217. Such a charge's energies aren't those of one bond. With the passivant: In HSE06's charge +1 every held start rebonded, so that the defect left the site at which it was made, or spread into the glass. A level to a charge that stayed includes that rearrangement, which needn't be undone when the carrier returns.", "HSE06": -0.14, "HISS": -0.07, "TASK": -0.14, "r²SCAN": -0.2}, {"member": "25%: a dangling bond on Si, backed by one Ge, one O and one Si, with Si₀.₇₅Ge₀.₂₅", "note": "In HSE06 these two charges are never the lowest together. The stack was built round an H atom at this site, so a larger passivant may have less room than one that was there as the insulator grew. In HSE06 the passivant isn't only a cap, as it also bonds to other atoms: in charge +1, Ge81; in charge −1, Si217. Such a charge's energies aren't those of one bond. With the passivant: In HSE06's charge +1 every held start rebonded, so that the defect left the site at which it was made, or spread into the glass. A level to a charge that stayed includes that rearrangement, which needn't be undone when the carrier returns.", "HSE06": -0.36, "HISS": -0.29, "TASK": -0.32, "r²SCAN": -0.37}], "agreement": {"margin": 0.05, "HISS against HSE06": {"on_each_member's_sign": {"agree": 2, "disagree": 0}, "on_each_pair's_order": {"agree": 1, "disagree": 0}, "mean_difference": 0.07, "mean_absolute_difference_as_percent_of_the_mean_size": 28.0, "mean_absolute_difference_in_changes_between_members_as_percent_of_their_mean_size": 0.0}, "TASK against HSE06": {"on_each_member's_sign": {"agree": 2, "disagree": 0}, "on_each_pair's_order": {"agree": 1, "disagree": 0}, "mean_difference": 0.02, "mean_absolute_difference_as_percent_of_the_mean_size": 8.0, "mean_absolute_difference_in_changes_between_members_as_percent_of_their_mean_size": 18.2}, "r²SCAN against HSE06": {"on_each_member's_sign": {"agree": 2, "disagree": 0}, "on_each_pair's_order": {"agree": 1, "disagree": 0}, "mean_difference": -0.035, "mean_absolute_difference_as_percent_of_the_mean_size": 14.0, "mean_absolute_difference_in_changes_between_members_as_percent_of_their_mean_size": 22.7}}}]}